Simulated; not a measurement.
{"formula": "CsVO2(SO4)", "space_group": "Pbcm", "property": "spin–orbit splittings at the band edges", "method": {"name": "r²SCAN with spin–orbit coupling", "program": "dft", "known_error": "In our tests on 11 semiconductors with no atom heavier than tellurium, r²SCAN's split-off energies were typically 5% under the measured ones (in Carrier and Wei, arXiv:cond-mat/0403409), while its gaps are usually too narrow, and its spin splittings have had only one test against measurement (Sakano et al., arXiv:1205.3005)."}, "notes": ["The bands, and so the gap, were made self-consistent with spin–orbit coupling, with no atom moved.", "The crystal has an inversion, which with time reversal keeps every level twofold, so no band's spins are split.", "Coordinates of k are in the reciprocal axes of the conventional cell.", "The remaining notes are on the crystal's structure and ground state.", "A measured crystal that otherwise matches it is reported with a distortion to a lower symmetry, which the calculated one lacks.", "In our tests on thirteen oxides of pentavalent V, the gap in r²SCAN was from 13% narrower than the measured one to 30% wider, and more often wider."], "values": {"r²SCAN_gap_without_the_coupling_eV": 2.11, "r²SCAN_gap_with_the_coupling_eV": 2.11, "valence_top_at": "zone-boundary point k = (0.5, 0, 0)", "conduction_bottom_at": "zone-boundary point k = (0.5, 0, 0)", "valence_spin_splitting_meV": 0, "valence_spin_splitting_coefficient_α_eV_Å": 0, "conduction_spin_splitting_meV": 0, "conduction_spin_splitting_coefficient_α_eV_Å": 0}, "structure": {"cell": {"a": 5.128, "b": 17.496, "c": 6.567}, "sites": [["Cs", "4d", 0.0369, 0.0892, 0.25], ["V", "4c", 0.5524, 0.25, 0], ["S", "4d", 0.4343, 0.9044, 0.25], ["O", "4c", 0.8606, 0.25, 0], ["O", "4d", 0.1533, 0.9128, 0.25], ["O", "4d", 0.421, 0.475, 0.25], ["O", "4d", 0.4325, 0.2279, 0.25], ["O", "8e", 0.4827, 0.1424, 0.5646]], "relaxed_in": "r²SCAN", "starting_structure": "a measured one from the Crystallography Open Database"}, "ground_state": {"method": "r²SCAN", "program": "dft", "energy_above_hull_meV_per_atom": 0, "magnetic_order": "none"}, "notes_on_the_results": {"notes": ["Without the coupling, neither edge is a threefold level that lies clear of the other bands, so no split-off energy is given.", "The remaining notes are on the crystal's structure and ground state.", "The crystal's relaxation began in space group Pbca with 72 atoms in the primitive cell, and ended within 0.03 Å of the higher symmetry of space group Pbcm."]}, "run_times": {"this_property": ["r²SCAN+SOC single point with band energies (36 atoms, 18 k-points, with a search for the band edges over many further k-points): 19 s on 16 vCPUs (AMD EPYC)."]}}